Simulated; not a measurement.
{"formula": "CuInZrSe3", "space_group": "Cmcm", "property": "dielectric response", "method": {"name": "r²SCAN perturbation theory, at 0 K", "program": "dft", "known_error": "In our tests against measurements, in r²SCAN, electronic permittivities over 5, in transition metals' compounds, were typically 16% too high (12 crystals), and static ones over 40 were from 6 to 130% too high, the largest worst (8, mostly measured at room temperature)."}, "notes": ["In our tests on crystals that have gaps under 1.5 eV and no Pb or Bi, the electronic permittivity was up to 40% off.", "Our six compounds of Cu had electronic permittivities 15 to 38% too high.", "The indices and the reflectance, at normal incidence, hold well below the gap and above the vibrations, and the polarisability is by Clausius and Mossotti's relation. A single permittivity is a mean over directions, and the single index and the reflectance follow from the mean electronic permittivity. The principal indices are listed lowest first, and the birefringence is their spread.", "Tensors have x along a and y in the plane of a and b, and a Born tensor is that of the atom at its site's listed position, with a row for each direction of the field. An element's sites are numbered in the structure's order.", "The listed frequencies are harmonic, at Γ and transverse, with each degenerate set given once. Stability away from Γ wasn't calculated.", "The remaining notes are on the crystal's structure and ground state.", "r²SCAN puts Cu's and Ag's filled d levels too high, so such a compound's gap is typically 0.6 to 1.1 eV too narrow, and can close."], "caution": "Some of these results are doubtful; see the notes after them.", "structure": {"cell": {"a": 3.845, "b": 14.425, "c": 10.137}, "sites": [["Cu", "4c", 0, 0.4647, 0.25], ["In", "4c", 0, 0.749, 0.25], ["Zr", "4a", 0, 0, 0], ["Se", "4c", 0, 0.0691, 0.25], ["Se", "8f", 0, 0.3716, 0.0532]], "relaxed_in": "r²SCAN", "starting_structure": "a calculated one from the Alexandria database"}, "values": {"static_permittivity": 62.4, "electronic_permittivity": 13.9, "ionic_permittivity": 48.5, "refractive_index": 3.73, "principal_refractive_indices": [3.489, 3.795, 3.884], "birefringence": 0.396, "reflectance_below_the_gap": 0.333, "electronic_polarisability_Å3_per_formula_unit": 27.2, "static_permittivity_tensor": [[70.4, 0, 0], [0, 40.5, 0], [0, 0, 76.4]], "electronic_permittivity_tensor": [[14.4, 0, 0], [0, 12.2, 0], [0, 0, 15.1]], "born_charges_e": [{"site": "Cu", "mean": 0.05, "tensor": [[0.19, 0, 0], [0, 0.35, 0], [0, 0, -0.4]]}, {"site": "In", "mean": 2.77, "tensor": [[2.42, 0, 0], [0, 3.74, 0], [0, 0, 2.15]]}, {"site": "Zr", "mean": 6.33, "tensor": [[7.47, 0, 0], [0, 3.32, 0.84], [0, -0.08, 8.21]]}, {"site": "Se1", "mean": -2.97, "tensor": [[-1.53, 0, 0], [0, -2.07, 0], [0, 0, -5.32]]}, {"site": "Se2", "mean": -3.09, "tensor": [[-4.28, 0, 0], [0, -2.68, 0.26], [0, 1.04, -2.32]]}], "infrared_active_frequencies_cm-1": [25, 30, 54, 64, 64, 68, 91, 103, 151, 153, 170, 172, 190, 208, 221, 227], "permittivity_that_each_adds": [1.84, 6.42, 8.69, 4.4, 0.41, 10.6, 0.09, 11.7, 3.54, 0.04, 0.07, 0.15, 0.01, 0.0, 0.08, 0.54], "other_optical_frequencies_cm-1": [27, 47, 48, 54, 66, 69, 87, 99, 131, 133, 148, 160, 170, 179, 193, 194, 208], "highest_polar_longitudinal_frequency_cm-1": 244}, "ground_state": {"method": "r²SCAN", "program": "dft", "energy_above_hull_meV_per_atom": 51, "magnetic_order": "none"}, "notes_on_the_results": {"notes": ["The least direct gap is only 0.44 eV in r²SCAN, whose gaps are usually too narrow, so the electronic permittivity and the figures that grow with it may be too large. In our tests r²SCAN's ε∞ was 7% above measurement in GaAs, but 29% in Cu₂O, whose band edge has d states.", "Of the 48.5 that the ions add to the mean permittivity, 11.7 comes from the vibration at 103 cm⁻¹ (kinetic energy 58% Zr and 42% Se), 10.6 from that at 68 cm⁻¹ (47% Zr, 28% Se and 24% Cu) and 8.69 from that at 54 cm⁻¹ (74% In and 20% Se). The lowest vibration that adds 0.1 or more is at 25 cm⁻¹ (71% In, 14% Zr and 13% Se), and adds 1.84. The polar vibrations' mean frequency, weighted by what each adds and taken over inverse squares, is 53 cm⁻¹.", "The lowest optical vibration's kinetic energy is 71% In, 14% Zr and 13% Se, and the highest one's 52% Zr, 33% Se and 13% Cu.", "The structure's symmetry forbids piezoelectricity."]}, "run_times": {"this_property": ["r²SCAN DFPT Γ-point phonons, permittivity and Born charges with their ground state (12 atoms, 144 k-points, further k-points of its own for the field's response): 4.4 min on 16 vCPUs (Intel Xeon).", "r²SCAN DFPT Γ-point phonons with their ground state (12 atoms, 600 k-points): 5.7 min on 16 vCPUs (Intel Xeon).", "Together these used 2.7 vCPU-hours."]}}